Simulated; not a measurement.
{"formula": "La6CP2Se3", "space_group": "C2/m", "property": "Bader charges", "method": {"name": "r²SCAN+rVV10, with Bader's analysis of the density", "program": "our DFT code", "known_error": "In our tests on over 100 crystals, our DFT code's and VASP's mean charges of an element differed by 0.01 e in the median, and by about 0.3 e at most, in perchlorates, where our DFT code's match a calculation with all the electrons."}, "notes": ["A Bader charge is not an oxidation state: in a salt it's usually smaller, and in an alloy it also counts how the atoms share the space.", "Our own script averages the atoms' charges, and gives any maximum of the density on a bond between two like atoms of a non-metal or metalloid to those atoms.", "Electrons between the atoms, as in an electride, count as an atom's unless the density has a maximum there."], "values": {"mean_charges_e": {"La": 1.64, "C": -2.1, "P": -1.8, "Se": -1.39}, "mean_basin_volumes_Å3": {"La": 22.6, "C": 23.4, "P": 31.4, "Se": 33.4}}, "structure": {"cell": {"a": 18.541, "b": 4.184, "c": 8.576, "beta": 104.52}, "sites": [["La", "4i", 0.152, 0, 0.0841], ["La", "4i", 0.1688, 0, 0.5763], ["La", "4i", 0.4989, 0, 0.782], ["C", "2a", 0, 0, 0], ["P", "4i", 0.3344, 0, 0.667], ["Se", "2c", 0, 0, 0.5], ["Se", "4i", 0.3301, 0, 0.1644]], "relaxed_in": "r²SCAN+rVV10", "starting_structure": "a calculated one from the Alexandria database"}, "ground_state": {"method": "r²SCAN+rVV10", "program": "our DFT code", "energy_above_hull_meV_per_atom": 28, "magnetic_order": "none"}, "run_times": {"this_property": ["Our DFT code, r²SCAN+rVV10 single point with Bader charges (12 atoms, 288 k-points): 30 s on 16 vCPUs (AMD EPYC)."]}}